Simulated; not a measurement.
{"formula": "La2AgIn3", "space_group": "Cm", "property": "relaxed structure and formation energy", "method": {"name": "r²SCAN", "program": "dft", "known_error": "On alloys and other crystals with few anions or none in our tests, it missed measured formation enthalpies by 0.05 eV per atom and volumes by 1.5% on average. Its competing phases and elements may have used any of our builds. Put on one zero, their energies agreed within 0.13 meV per atom in nine of ten, but about one magnetic run in fifty ended in another state."}, "notes": ["A learned potential took the relaxation's first steps, and DFT finished it. No distortion of lower symmetry was looked for, except any that an order of spins or orbitals brings, so the crystal may be unstable against one.", "The hull is built from a list of measured and predicted phases of these elements, in the same method. Most of those were relaxed by a learned potential and then loosely by DFT, which in a few left the potential's cell as it was.", "In our tests the cohesive energies of 22 transition metals missed by 0.4 eV per atom on average, and a compound carries its elements' errors in proportion.", "The states at the Fermi level are averaged over about 0.1 eV.", "A label such as La1 counts that element's sites, in the structure's order.", "The formation energy is relative to double hcp La, fcc Ag and tetragonal In."], "caution": "Some of these results are doubtful; see the notes after them.", "values": {"formation_energy_eV_per_atom": -0.613, "energy_above_hull_meV_per_atom": 19, "cohesive_energy_eV_per_atom": 3.6, "band_gap_eV": 0.0, "states_at_fermi_level_per_eV_per_atom": 0.61, "unenhanced_sommerfeld_coefficient_mJ_per_K2_per_mol_of_atoms": 1.44, "density_g_per_cm3": 7.37, "volume_Å3_per_atom": 27.43, "magnetic_order": "ferromagnetic", "kind_of_order_is_decided_in_this_method": false, "net_moment_μB_per_formula_unit": 0.4, "dimensions_of_bonding": 3, "is_polar": true, "nearest_neighbours_Å": {"Ag–In": 2.82, "In–In": 2.89, "La–In": 3.36, "La–Ag": 3.37}, "neighbours": {"La1": "9 In at 3.36 to 3.62 Å, 3 Ag (1 at 3.41 and 2 at 3.66 Å) and 2 La at 3.95 and 4.03 Å", "La2": "3 Ag (2 at 3.37 and 1 at 3.46 Å), 9 In at 3.37 to 3.63 Å and 2 La at 3.95 and 4.03 Å", "Ag": "4 In (2 at 2.82, 1 at 2.83 and 1 at 3.09 Å) and 6 La at 3.37 to 3.66 Å", "In1": "3 In (1 at 2.89 and 2 at 2.93 Å), 1 Ag at 3.09 Å and 6 La at 3.37 to 3.62 Å", "In2": "1 Ag at 2.83 Å, 3 In (2 at 2.93 and 1 at 3.27 Å) and 6 La at 3.36 to 3.63 Å", "In3": "2 Ag at 2.82 Å, 2 In at 2.89 and 3.27 Å and 6 La at 3.41 to 3.61 Å"}, "lowest_mixture_of_other_formulas": [{"formula": "La3Ag2In4", "space_group": "C2/m", "share_of_atoms": 0.75, "formation_energy_eV_per_atom": -0.597, "structure_is_from": "Alexandria"}, {"formula": "LaIn2", "space_group": "Imma", "share_of_atoms": 0.25, "formation_energy_eV_per_atom": -0.67, "structure_is_from": "the Materials Project"}], "energy_above_that_mixture_meV_per_atom": 3}, "structure": {"cell": {"a": 11.465, "b": 4.96, "c": 7.9, "beta": 132.88}, "sites": [["La", "2a", 0, 0, 0], ["La", "2a", 0.0644, 0, 0.5686], ["Ag", "2a", 0.3602, 0, 0.5561], ["In", "2a", 0.3687, 0, 0.174], ["In", "2a", 0.6844, 0, 0.9737], ["In", "2a", 0.7004, 0, 0.4032]], "relaxed_in": "r²SCAN", "before_relaxation": {"source": "a guess, made by putting other elements into another crystal's structure, and relaxing or resizing it with learned potentials", "space_group": "Cm", "cell": {"a": 11.399, "b": 4.899, "c": 7.842, "beta": 132.79}, "sites": [["La", "2a", 0, 0, 0], ["La", "2a", 0.0736, 0, 0.5757], ["Ag", "2a", 0.3689, 0, 0.5564], ["In", "2a", 0.374, 0, 0.1757], ["In", "2a", 0.6895, 0, 0.9831], ["In", "2a", 0.7069, 0, 0.406]]}}, "notes_on_the_results": {"notes": ["The crystal lies 19 meV per atom above another structure of this formula, one from our own calculations in space group P3m1. That structure has a formation energy of −0.631 eV per atom and 27.9 Å³ per atom, and is listed with 6 atoms in its primitive cell. On its own mesh of k-points, that structure's gap is zero in r²SCAN.", "The relaxed crystal is itself among the listed phases, one built by analogy with a form of Ac₂AgIn₃.", "The magnetic order is undecided, since the lowest states are too close to rank with confidence. DFT often gives a metal weak moments that the real one lacks, so this one's may not be real."]}, "run_times": {"relaxation_and_ground_state": ["The learned potential PET-MAD, first guess at the structure, which DFT may not use (6 atoms): 13 s on 4 vCPUs (Intel Xeon).", "r²SCAN single point, 10 runs (6 atoms): from 15 s (180 k-points, light settings) to 44 s (180 k-points, spin-polarised, light settings) on 4 vCPUs (AMD EPYC), summing to 5.2 min.", "r²SCAN single point, 5 runs (spin-polarised): from 28 s (6 atoms, 560 k-points) to 60 s (12 atoms, 120 k-points, light settings) on 16 vCPUs (AMD EPYC), summing to 3.5 min.", "r²SCAN relaxation, 3 runs (6 atoms): from 14 s (256 k-points, 4 steps) to 34 s (256 k-points, spin-polarised, 6 steps) on 16 vCPUs (AMD EPYC), summing to 73 s.", "r²SCAN single point with band energies (6 atoms, 560 k-points, bands at 368 k-points, spin-polarised): 54 s on 16 vCPUs (AMD EPYC).", "Together these used 1.9 vCPU-hours."]}}